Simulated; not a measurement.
{"material": "Mn₃Si on 4H-SiC(000-1)", "family": "contacts to silicon carbide", "design": {"semiconductor": "4H-SiC", "face": "(000-1)", "contact": "Mn3Si"}, "method": "Our DFT code. The contact is strained by up to 7% to fit the semiconductor's face, in up to eight orientations. For each, the learned potential PET-MAD searches where the two crystals end and how their outer atoms lie. Cells are ranked by its interface energy plus its energy for straining 1 nm of the contact. The lowest four, of those within 0.4 J/m² of the lowest, are relaxed in r²SCAN with PAW at 480 eV. Each alternates semiconductor and contact, with no vacuum and two interfaces, which are searched separately. Unless the face is polar, its barrier is the mean of the two. The electrostatic potential in the semiconductor's middle places the bulk's HSE06 band edges against r²SCAN's Fermi level, and the result is the mean over the cells. A cell's k-mesh is shifted to leave out the zone's centre and its other high-symmetry points, so that r²SCAN's narrow gap holds the Fermi level back less. VASP supplied the edges' small steps from the k-mesh to the true extrema, and the valence edge's rise by spin–orbit coupling.", "check_against_measurements": {"summary": "This method failed its comparison with measurements on such contacts. Against 8 published barriers of cleanly laid or reacted contacts on bare 6H-SiC, it was 0.39 eV off (root mean square), and 0.18 eV too high on average. Seven more, on oxygen-covered 3C-SiC, were 0.71 eV too low. Over all 15, the difference between two contacts was 0.51 eV off, which is worse than the 0.41 eV of predicting none, and had the right sign in only 12 of 23 pairs that differ by 0.2 eV or more. Most compounds, and interface energies, are unchecked. The calculated gaps are 0.11 to 0.14 eV under the measured ones in Hara's thesis (Kyoto University). So these values are this method's, and aren't known to be a real contact's.", "properties": {}}, "no_result": "1 of its 1 cells gave no result, as their electrons didn't reach self-consistency, their distances or energies were impossible, or their runs were lost.", "run_times": ["structure search with the learned potential PET-MAD (187 atoms): 872 s on 16 vCPUs (AMD EPYC)."]}